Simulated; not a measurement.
{"formula": "Cs2PuI4Br2", "space_group": "C2/m", "property": "magnetic ground state among collinear orders", "method": {"name": "r²SCAN+U (U = 1 eV on Pu)", "program": "dft", "known_error": "Our tests don't give its error for the magnetic order of a compound of Np or Pu, and it can choose the wrong order, or give one to a crystal that really has none."}, "notes": ["The moments are spins alone, and a site's is that within a sphere whose radius is about 0.4 of its atom's shortest bond.", "The values with spin–orbit coupling rest on a further run, with no atom moved and the spins started along c. All the others leave it out. A small change in an actinide's spin doesn't show that the coupling matters little.", "The moments on plutonium are the spins alone, without the orbital moment, which opposes the spin and is usually as large or larger. The real moments on plutonium, and their order, may be quite different, or they may vanish."], "caution": "Some of these results are doubtful; see the notes after them.", "structure": {"cell": {"a": 13.916, "b": 8.315, "c": 7.032, "beta": 96.86}, "sites": [["Cs", "4i", 0.3401, 0, 0.7182], ["Pu", "2a", 0, 0, 0], ["I", "8j", 0.0979, 0.2531, 0.7846], ["Br", "4i", 0.1526, 0, 0.2866]], "relaxed_in": "r²SCAN+U (U = 1 eV on Pu)", "starting_structure": "a calculated one from the Alexandria database"}, "values": {"magnetic_order": "antiferromagnetic", "kind_of_order_is_decided_in_this_method": true, "net_moment_μB_per_formula_unit": 0.0, "site_moments_μB": {"Pu": [4.18, -4.18], "I": [0.06, -0.06], "Br": [0.05, -0.05]}, "with_spin_orbit": {"sizes_of_spin_moments_μB": {"Pu": 3.96}}, "without_it_on_the_same_k_points": {"sizes_of_spin_moments_μB": {"Pu": 4.18}}, "list_of_orders": [{"order": "the ground state's order (spins opposed in none of the Pu–Pu pairs at 7.03 Å and half at 8.11 Å)", "energy_meV_per_magnetic_atom": -6.4}, {"order": "spins opposed in all of the Pu–Pu pairs at 7.03 Å and half at 8.11 Å", "energy_meV_per_magnetic_atom": -6.1}, {"order": "spins opposed in none of the Pu–Pu pairs at 7.03 Å and all at 8.11 Å", "energy_meV_per_magnetic_atom": -2.1}, {"order": "spins opposed in all of the Pu–Pu pairs at 7.03 Å and all at 8.11 Å", "energy_meV_per_magnetic_atom": -1.8}, {"order": "parallel spins", "energy_meV_per_magnetic_atom": 0}]}, "ground_state": {"method": "r²SCAN+U", "program": "dft", "energy_above_hull_meV_per_atom": 37}, "notes_on_the_results": {"notes": ["By their coarse meshes of k-points, the list's energies can be several meV off.", "Spins are parallel out to 7.03 Å, and opposed in half of the Pu–Pu pairs at 8.11 Å and in all at 8.32 Å. The spins form alternating (110) layers, 7.1 Å apart. With its spins parallel, the net moment is 4.00 μB per formula unit, which counts the spin outside the spheres too.", "This is the lowest state found from six collinear starts. The list's distances and energies, per Pu, are from rougher runs with fewer k-points, on the structure relaxed from parallel spins. With the full k-points, and relaxed only where that promised a gain, this state lies 6.6 meV per Pu below parallel spins. Relaxing this order promised next to no gain, so its structure is the one to which the parallel start relaxed. The list leaves out further states, from +0.4 up.", "The electrons with a U may settle in several states, and this is the lowest that a search found in this cell."]}}